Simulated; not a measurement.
{"series": "Ions by the loss of X from ZrCpX, in the gas", "what_changes": "the ligand X", "about": "These values are gathered from the members' own records, and the series may have further members that aren't given here. A pair of members is compared in the methods that have both. The methods disagree on it if two put it in opposite orders, each by more than any stated margin, and it's otherwise too close to tell if one is within that margin. Signs are counted likewise. A percentage is null where the mean size is within the margin. Agreement between methods doesn't show that they're right.", "quantities": [{"quantity": "the threshold at 0 K of dissociative attachment, with the electron on what is lost, in eV", "methods_and_checks": ["A threshold is the least energy that an electron has to bring for the parts at rest, with no barrier or resonance calculated, and a negative one means that the step gives out energy. Single points in PySCF, in a triple-zeta basis with diffuse functions (quadruple zeta for CCSD(T)), on ωB97X-D3(BJ) structures, with a shared spin–orbit shift and, unless the value is vertical, zero-point energy. A member may never have been made. Each ion has the lowest form that any start reached. Other isomers weren't searched for, and may lie lower. Thresholds of attachment aren't checked against measurements."], "members": [{"member": "e⁻ + ZrCp2 → ZrCp + Cp⁻ (X = Cp)", "note": "The doublet of ZrCp lies too close to its quartet to be sure of its spin.", "ωB97M-V": 3.14, "PBE0-D3(BJ)": 2.99, "r²SCAN-D4": 2.92, "B2GP-PLYP-D3(BJ)": 3.27}, {"member": "e⁻ + ZrCpH → ZrCp + H⁻ (X = H)", "note": "The doublet of ZrCp lies too close to its quartet to be sure of its spin.", "ωB97M-V": 2.49, "PBE0-D3(BJ)": 2.41, "r²SCAN-D4": 2.38, "B2GP-PLYP-D3(BJ)": 2.74, "CCSD(T)": 2.55}, {"member": "e⁻ + ZrCpMe → ZrCp + CH3⁻ (X = Me)", "note": "The doublet of ZrCp lies too close to its quartet to be sure of its spin.", "ωB97M-V": 3.05, "PBE0-D3(BJ)": 2.99, "r²SCAN-D4": 2.96, "B2GP-PLYP-D3(BJ)": 3.2, "CCSD(T)": 3.1}, {"member": "e⁻ + ZrCpF → ZrCp + F⁻ (X = F)", "note": "The doublet of ZrCp lies too close to its quartet to be sure of its spin.", "ωB97M-V": 3.6, "PBE0-D3(BJ)": 3.48, "r²SCAN-D4": 3.58, "B2GP-PLYP-D3(BJ)": 3.69, "CCSD(T)": 3.66}, {"member": "e⁻ + ZrCpCl → ZrCp + Cl⁻ (X = Cl)", "note": "The doublet of ZrCp lies too close to its quartet to be sure of its spin.", "ωB97M-V": 2.05, "PBE0-D3(BJ)": 1.95, "r²SCAN-D4": 1.97, "B2GP-PLYP-D3(BJ)": 2.24, "CCSD(T)": 2.14}, {"member": "e⁻ + ZrCpBr → ZrCp + Br⁻ (X = Br)", "note": "The doublet of ZrCp lies too close to its quartet to be sure of its spin.", "ωB97M-V": 1.7, "PBE0-D3(BJ)": 1.6, "r²SCAN-D4": 1.61, "B2GP-PLYP-D3(BJ)": 1.91, "CCSD(T)": 1.77}, {"member": "e⁻ + ZrCp(NH2) → ZrCp + NH2⁻ (X = NH2, amido)", "note": "The doublet of ZrCp lies too close to its quartet to be sure of its spin.", "ωB97M-V": 3.76, "PBE0-D3(BJ)": 3.68, "r²SCAN-D4": 3.68, "B2GP-PLYP-D3(BJ)": 3.88, "CCSD(T)": 3.78}, {"member": "e⁻ + ZrCp(NMe2) → ZrCp + NMe2⁻ (X = NMe2, dimethylamido)", "note": "The doublet of ZrCp lies too close to its quartet to be sure of its spin.", "ωB97M-V": 3.35, "PBE0-D3(BJ)": 3.24, "r²SCAN-D4": 3.2, "B2GP-PLYP-D3(BJ)": 3.55, "CCSD(T)": 3.49}, {"member": "e⁻ + ZrCp(OH) → ZrCp + OH⁻ (X = OH, hydroxo)", "note": "The doublet of ZrCp lies too close to its quartet to be sure of its spin.", "ωB97M-V": 3.97, "PBE0-D3(BJ)": 3.87, "r²SCAN-D4": 3.9, "B2GP-PLYP-D3(BJ)": 4.08, "CCSD(T)": 4.02}], "agreement": {"margin": 0.05, "all methods": {"on_each_member's_sign": {"agree": 9, "disagree": 0}, "on_each_pair's_order": {"agree": 35, "disagree": 0, "too_close_to_tell": 1}}, "PBE0-D3(BJ) against ωB97M-V": {"on_each_member's_sign": {"agree": 9, "disagree": 0}, "on_each_pair's_order": {"agree": 35, "disagree": 0, "too_close_to_tell": 1}, "mean_difference": -0.1, "mean_absolute_difference_as_percent_of_the_mean_size": 3.3, "mean_absolute_difference_in_changes_between_members_as_percent_of_their_mean_size": 3.2}, "r²SCAN-D4 against ωB97M-V": {"on_each_member's_sign": {"agree": 9, "disagree": 0}, "on_each_pair's_order": {"agree": 35, "disagree": 0, "too_close_to_tell": 1}, "mean_difference": -0.101, "mean_absolute_difference_as_percent_of_the_mean_size": 3.4, "mean_absolute_difference_in_changes_between_members_as_percent_of_their_mean_size": 6.6}, "B2GP-PLYP-D3(BJ) against ωB97M-V": {"on_each_member's_sign": {"agree": 9, "disagree": 0}, "on_each_pair's_order": {"agree": 36, "disagree": 0}, "mean_difference": 0.161, "mean_absolute_difference_as_percent_of_the_mean_size": 5.3, "mean_absolute_difference_in_changes_between_members_as_percent_of_their_mean_size": 6.9}, "CCSD(T) against ωB97M-V": {"on_each_member's_sign": {"agree": 8, "disagree": 0}, "on_each_pair's_order": {"agree": 28, "disagree": 0}, "mean_difference": 0.0675, "mean_absolute_difference_as_percent_of_the_mean_size": 2.3, "mean_absolute_difference_in_changes_between_members_as_percent_of_their_mean_size": 3.9}}}, {"quantity": "the threshold at 0 K of dissociative ionisation, in eV", "methods_and_checks": ["A threshold is the least energy that an electron has to bring for the parts at rest, with no barrier or resonance calculated, and a negative one means that the step gives out energy. Single points in PySCF, in a triple-zeta basis with diffuse functions (quadruple zeta for CCSD(T)), on ωB97X-D3(BJ) structures, with a shared spin–orbit shift and, unless the value is vertical, zero-point energy. A member may never have been made. Each ion has the lowest form that any start reached. Other isomers weren't searched for, and may lie lower. The check that follows covers only the members that are marked as within it. On 16 measured thresholds of dissociative ionisation (of halomethanes, three hydrides and three carbonyls), ωB97M-V is off by a mean of 0.25 eV (2.1%), which passes the limit of 3% that was set beforehand, as do its trends."], "members": [{"member": "e⁻ + ZrCp2 → ZrCp⁺ + Cp + 2 e⁻ (X = Cp)", "ωB97M-V": 10.27, "PBE0-D3(BJ)": 10.2, "r²SCAN-D4": 10.11, "B2GP-PLYP-D3(BJ)": 10.43}, {"member": "e⁻ + ZrCpH → ZrCp⁺ + H + 2 e⁻ (X = H)", "ωB97M-V": 8.6, "PBE0-D3(BJ)": 8.47, "r²SCAN-D4": 8.55, "B2GP-PLYP-D3(BJ)": 8.57, "CCSD(T)": 8.71}, {"member": "e⁻ + ZrCpMe → ZrCp⁺ + CH3 + 2 e⁻ (X = Me)", "ωB97M-V": 8.45, "PBE0-D3(BJ)": 8.4, "r²SCAN-D4": 8.33, "B2GP-PLYP-D3(BJ)": 8.48, "CCSD(T)": 8.59}, {"member": "e⁻ + ZrCpF → ZrCp⁺ + F + 2 e⁻ (X = F)", "ωB97M-V": 12.28, "PBE0-D3(BJ)": 12.18, "r²SCAN-D4": 12.36, "B2GP-PLYP-D3(BJ)": 12.36, "CCSD(T)": 12.44}, {"member": "e⁻ + ZrCpCl → ZrCp⁺ + Cl + 2 e⁻ (X = Cl)", "ωB97M-V": 10.98, "PBE0-D3(BJ)": 10.95, "r²SCAN-D4": 11.04, "B2GP-PLYP-D3(BJ)": 11.07, "CCSD(T)": 11.1}, {"member": "e⁻ + ZrCpBr → ZrCp⁺ + Br + 2 e⁻ (X = Br)", "ωB97M-V": 10.27, "PBE0-D3(BJ)": 10.34, "r²SCAN-D4": 10.43, "B2GP-PLYP-D3(BJ)": 10.47, "CCSD(T)": 10.47}, {"member": "e⁻ + ZrCp(NH2) → ZrCp⁺ + NH2 + 2 e⁻ (X = NH2, amido)", "ωB97M-V": 9.77, "PBE0-D3(BJ)": 9.7, "r²SCAN-D4": 9.71, "B2GP-PLYP-D3(BJ)": 9.85, "CCSD(T)": 9.94}, {"member": "e⁻ + ZrCp(NMe2) → ZrCp⁺ + NMe2 + 2 e⁻ (X = NMe2, dimethylamido)", "ωB97M-V": 9.16, "PBE0-D3(BJ)": 9.12, "r²SCAN-D4": 9.1, "B2GP-PLYP-D3(BJ)": 9.34, "CCSD(T)": 9.44}, {"member": "e⁻ + ZrCp(OH) → ZrCp⁺ + OH + 2 e⁻ (X = OH, hydroxo)", "ωB97M-V": 11.02, "PBE0-D3(BJ)": 10.92, "r²SCAN-D4": 11.01, "B2GP-PLYP-D3(BJ)": 11.15, "CCSD(T)": 11.24}], "agreement": {"margin": 0.05, "all methods": {"on_each_member's_sign": {"agree": 9, "disagree": 0}, "on_each_pair's_order": {"agree": 34, "disagree": 0, "too_close_to_tell": 2}}, "PBE0-D3(BJ) against ωB97M-V": {"on_each_member's_sign": {"agree": 9, "disagree": 0}, "on_each_pair's_order": {"agree": 34, "disagree": 0, "too_close_to_tell": 2}, "mean_difference": -0.0578, "mean_absolute_difference_as_percent_of_the_mean_size": 0.7, "mean_absolute_difference_in_changes_between_members_as_percent_of_their_mean_size": 4.3}, "r²SCAN-D4 against ωB97M-V": {"on_each_member's_sign": {"agree": 9, "disagree": 0}, "on_each_pair's_order": {"agree": 34, "disagree": 0, "too_close_to_tell": 2}, "mean_difference": -0.0178, "mean_absolute_difference_as_percent_of_the_mean_size": 0.8, "mean_absolute_difference_in_changes_between_members_as_percent_of_their_mean_size": 8.1}, "B2GP-PLYP-D3(BJ) against ωB97M-V": {"on_each_member's_sign": {"agree": 9, "disagree": 0}, "on_each_pair's_order": {"agree": 34, "disagree": 0, "too_close_to_tell": 2}, "mean_difference": 0.102, "mean_absolute_difference_as_percent_of_the_mean_size": 1.1, "mean_absolute_difference_in_changes_between_members_as_percent_of_their_mean_size": 5.9}, "CCSD(T) against ωB97M-V": {"on_each_member's_sign": {"agree": 8, "disagree": 0}, "on_each_pair's_order": {"agree": 27, "disagree": 0, "too_close_to_tell": 1}, "mean_difference": 0.175, "mean_absolute_difference_as_percent_of_the_mean_size": 1.7, "mean_absolute_difference_in_changes_between_members_as_percent_of_their_mean_size": 4.2}}}, {"quantity": "the threshold at 0 K of dissociative attachment, with the electron on what remains, in eV", "methods_and_checks": ["A threshold is the least energy that an electron has to bring for the parts at rest, with no barrier or resonance calculated, and a negative one means that the step gives out energy. Single points in PySCF, in a triple-zeta basis with diffuse functions (quadruple zeta for CCSD(T)), on ωB97X-D3(BJ) structures, with a shared spin–orbit shift and, unless the value is vertical, zero-point energy. A member may never have been made. Each ion has the lowest form that any start reached. Other isomers weren't searched for, and may lie lower. Thresholds of attachment aren't checked against measurements."], "members": [{"member": "e⁻ + ZrCp2 → ZrCp⁻ + Cp (X = Cp)", "note": "In ωB97M-V, ZrCp⁻ is a mixture of spins (⟨S²⟩ is 2.20, against 2.00 for a pure triplet), and no energy is corrected for that.", "ωB97M-V": 4.28, "PBE0-D3(BJ)": 4.11, "r²SCAN-D4": 3.97, "B2GP-PLYP-D3(BJ)": 4.43}, {"member": "e⁻ + ZrCpH → ZrCp⁻ + H (X = H)", "note": "In ωB97M-V, ZrCp⁻ is a mixture of spins (⟨S²⟩ is 2.20, against 2.00 for a pure triplet), and no energy is corrected for that.", "ωB97M-V": 2.61, "PBE0-D3(BJ)": 2.38, "r²SCAN-D4": 2.41, "B2GP-PLYP-D3(BJ)": 2.57, "CCSD(T)": 2.39}, {"member": "e⁻ + ZrCpMe → ZrCp⁻ + CH3 (X = Me)", "note": "In ωB97M-V, ZrCp⁻ is a mixture of spins (⟨S²⟩ is 2.20, against 2.00 for a pure triplet), and no energy is corrected for that.", "ωB97M-V": 2.46, "PBE0-D3(BJ)": 2.31, "r²SCAN-D4": 2.18, "B2GP-PLYP-D3(BJ)": 2.48, "CCSD(T)": 2.27}, {"member": "e⁻ + ZrCpF → ZrCp⁻ + F (X = F)", "note": "In ωB97M-V, ZrCp⁻ is a mixture of spins (⟨S²⟩ is 2.20, against 2.00 for a pure triplet), and no energy is corrected for that.", "ωB97M-V": 6.29, "PBE0-D3(BJ)": 6.09, "r²SCAN-D4": 6.22, "B2GP-PLYP-D3(BJ)": 6.37, "CCSD(T)": 6.12}, {"member": "e⁻ + ZrCpCl → ZrCp⁻ + Cl (X = Cl)", "note": "In ωB97M-V, ZrCp⁻ is a mixture of spins (⟨S²⟩ is 2.20, against 2.00 for a pure triplet), and no energy is corrected for that.", "ωB97M-V": 4.99, "PBE0-D3(BJ)": 4.86, "r²SCAN-D4": 4.9, "B2GP-PLYP-D3(BJ)": 5.07, "CCSD(T)": 4.78}, {"member": "e⁻ + ZrCpBr → ZrCp⁻ + Br (X = Br)", "note": "In ωB97M-V, ZrCp⁻ is a mixture of spins (⟨S²⟩ is 2.20, against 2.00 for a pure triplet), and no energy is corrected for that.", "ωB97M-V": 4.28, "PBE0-D3(BJ)": 4.25, "r²SCAN-D4": 4.29, "B2GP-PLYP-D3(BJ)": 4.47, "CCSD(T)": 4.15}, {"member": "e⁻ + ZrCp(NH2) → ZrCp⁻ + NH2 (X = NH2, amido)", "note": "In ωB97M-V, ZrCp⁻ is a mixture of spins (⟨S²⟩ is 2.20, against 2.00 for a pure triplet), and no energy is corrected for that.", "ωB97M-V": 3.78, "PBE0-D3(BJ)": 3.61, "r²SCAN-D4": 3.57, "B2GP-PLYP-D3(BJ)": 3.85, "CCSD(T)": 3.62}, {"member": "e⁻ + ZrCp(NMe2) → ZrCp⁻ + NMe2 (X = NMe2, dimethylamido)", "note": "In ωB97M-V, ZrCp⁻ is a mixture of spins (⟨S²⟩ is 2.20, against 2.00 for a pure triplet), and no energy is corrected for that.", "ωB97M-V": 3.17, "PBE0-D3(BJ)": 3.03, "r²SCAN-D4": 2.96, "B2GP-PLYP-D3(BJ)": 3.34, "CCSD(T)": 3.12}, {"member": "e⁻ + ZrCp(OH) → ZrCp⁻ + OH (X = OH, hydroxo)", "note": "In ωB97M-V, ZrCp⁻ is a mixture of spins (⟨S²⟩ is 2.20, against 2.00 for a pure triplet), and no energy is corrected for that.", "ωB97M-V": 5.03, "PBE0-D3(BJ)": 4.83, "r²SCAN-D4": 4.87, "B2GP-PLYP-D3(BJ)": 5.15, "CCSD(T)": 4.92}], "agreement": {"margin": 0.05, "all methods": {"on_each_member's_sign": {"agree": 9, "disagree": 0}, "on_each_pair's_order": {"agree": 34, "disagree": 0, "too_close_to_tell": 2}}, "PBE0-D3(BJ) against ωB97M-V": {"on_each_member's_sign": {"agree": 9, "disagree": 0}, "on_each_pair's_order": {"agree": 34, "disagree": 0, "too_close_to_tell": 2}, "mean_difference": -0.158, "mean_absolute_difference_as_percent_of_the_mean_size": 3.8, "mean_absolute_difference_in_changes_between_members_as_percent_of_their_mean_size": 4.3}, "r²SCAN-D4 against ωB97M-V": {"on_each_member's_sign": {"agree": 9, "disagree": 0}, "on_each_pair's_order": {"agree": 34, "disagree": 0, "too_close_to_tell": 2}, "mean_difference": -0.169, "mean_absolute_difference_as_percent_of_the_mean_size": 4.2, "mean_absolute_difference_in_changes_between_members_as_percent_of_their_mean_size": 8.2}, "B2GP-PLYP-D3(BJ) against ωB97M-V": {"on_each_member's_sign": {"agree": 9, "disagree": 0}, "on_each_pair's_order": {"agree": 34, "disagree": 0, "too_close_to_tell": 2}, "mean_difference": 0.0933, "mean_absolute_difference_as_percent_of_the_mean_size": 2.5, "mean_absolute_difference_in_changes_between_members_as_percent_of_their_mean_size": 5.9}, "CCSD(T) against ωB97M-V": {"on_each_member's_sign": {"agree": 8, "disagree": 0}, "on_each_pair's_order": {"agree": 27, "disagree": 0, "too_close_to_tell": 1}, "mean_difference": -0.155, "mean_absolute_difference_as_percent_of_the_mean_size": 3.8, "mean_absolute_difference_in_changes_between_members_as_percent_of_their_mean_size": 4.2}}}]}